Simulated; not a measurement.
{"formula": "Sc2CoP", "space_group": "Amm2", "property": "Bader charges", "method": {"name": "r²SCAN, with Bader's analysis of the density", "program": "our DFT code", "known_error": "In our tests on over 100 crystals, our DFT code's and VASP's mean charges of an element differed by 0.01 e in the median, and by about 0.3 e at most, in perchlorates, where our DFT code's match a calculation with all the electrons."}, "notes": ["Sites are numbered by element in the order of the structure's list, and are given only where an element's atoms differ by 0.05 e or more.", "A Bader charge is not an oxidation state: in a salt it's usually smaller, and in an alloy it also counts how the atoms share the space.", "Our own script averages the atoms' charges, and gives any maximum of the density on a bond between two like atoms of a non-metal or metalloid to those atoms.", "Electrons between the atoms, as in an electride, count as an atom's unless the density has a maximum there.", "The remaining notes are on the crystal's structure and ground state.", "r²SCAN puts the magnetic metals Cr, Fe and Co too low in energy beside many of their compounds, so one that has been made can seem unstable, most of all where that element is among its competing phases.", "r²SCAN can give a metal moments that are too large, or that the real one lacks, and can choose the wrong order."], "structure": {"cell": {"a": 3.794, "b": 3.593, "c": 9.815}, "sites": [["Sc", "2a", 0, 0, 0], ["Sc", "2b", 0.5, 0, 0.2828], ["Co", "2a", 0, 0, 0.7156], ["P", "2b", 0.5, 0, 0.5693]], "relaxed_in": "r²SCAN", "starting_structure": "a calculated one from the Alexandria database"}, "values": {"mean_charges_e": {"Sc": 1.53, "Co": -1.32, "P": -1.73}, "charges_of_unlike_sites_e": {"Sc1": 1.55, "Sc2": 1.5}, "mean_basin_volumes_Å3": {"Sc": 11.3, "Co": 21.2, "P": 23.1}}, "ground_state": {"method": "r²SCAN", "program": "our DFT code", "energy_above_hull_meV_per_atom": 36, "magnetic_order": "antiferromagnetic"}, "run_times": {"this_property": ["Our DFT code, r²SCAN single point with Bader charges (8 atoms, 1,600 k-points, spin-polarised): 2.2 min on 16 vCPUs (AMD EPYC)."]}}